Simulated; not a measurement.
{"formula": "MnSiF6", "space_group": "P2_1/c", "property": "band gap", "method": {"name": "HSE06, without phonons or spin–orbit coupling", "program": "dft", "known_error": "We have no test on such salts of divalent manganese, and in our tests on ten ionic halides without moments, to which it gave 4 to 6 eV, HSE06 was 1.1 to 2.6 eV narrower than the measured band gap."}, "notes": ["Excitations within a partly filled d shell can absorb light far below this gap.", "Coordinates of k are in the reciprocal axes of the conventional cell.", "The remaining notes are on the crystal's structure and ground state.", "r²SCAN+U can choose the wrong magnetic order, or give one to a crystal that really has none."], "caution": "The crystal's structure or ground state is in some doubt; see the notes after the results.", "values": {"band_gap_eV": 6.83, "gap_type": "direct", "valence_top_at": "Γ", "conduction_bottom_at": "Γ", "least_direct_gap_eV": 6.83, "sizes_of_the_largest_moments_within_atomic_spheres_μB": {"Mn": 4.31}}, "structure": {"cell": {"a": 5.069, "b": 5.28, "c": 8.896, "beta": 124.5}, "sites": [["Mn", "2a", 0, 0, 0], ["Si", "2d", 0.5, 0, 0.5], ["F", "4e", 0.1777, 0.172, 0.4492], ["F", "4e", 0.2851, 0.7306, 0.4506], ["F", "4e", 0.3819, 0.0206, 0.2802]], "relaxed_in": "r²SCAN+U (U = 1.7 eV on Mn)", "starting_structure": "a calculated one from the Alexandria database"}, "ground_state": {"method": "r²SCAN+U", "program": "dft", "energy_above_hull_meV_per_atom": 0, "band_gap_eV": 5.66, "magnetic_order": "antiferromagnetic", "kind_of_order_is_decided_in_this_method": false}, "notes_on_the_results": {"notes": ["The valence bands are as high at the zone-boundary point k = (0, 0, 0.5), to within 0.01 eV.", "The remaining notes are on the crystal's structure and ground state.", "The magnetic order is undecided, since the lowest states are too close to rank with confidence.", "The gap depends on the order: in r²SCAN+U and on the same k-points, another state, with a net moment of 5.0 μB per formula unit, has a gap that is 0.33 eV narrower."]}, "run_times": {"this_property": ["HSE06 single point with band energies (16 atoms, 36 k-points, bands at 8 k-points, spin-polarised): 44 s on 16 vCPUs (AMD EPYC)."]}}